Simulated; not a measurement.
{"formula": "EuHg", "space_group": "Pm-3m", "property": "surface energy and work function", "of": {"face": "(1 1 1)", "termination": "half a plane of Hg, with Eu at 1.11 Å beneath it as cut"}, "method": {"name": "r²SCAN on a slab", "program": "dft", "known_error": "In our r²SCAN tests on four faces of Fe and Ni, work functions were 0.25 to 1.0 eV too low, and Fe's mean surface energy matched measurement; other magnets' are untested."}, "notes": ["The slab was started in the crystal's magnetic order, and no other was tried at the face.", "The surface stress is rough: in our test on one face of a metal, it went from 0.8 to 1.9 N/m with the mesh and the thickness.", "The moments are sizes, for each element's outermost atoms, however deep those lie. Each is within a sphere whose radius is about 0.4 of its atom's shortest bond, so a change in that bond at the face changes the value by that alone.", "The cut leaves half of one plane on each side, and a face that ends in a whole plane can have very different values.", "The slab is bare and stoichiometric. A learned potential (PET-OMat) chose its cut and starting positions, from which r²SCAN relaxed it. A reconstruction may have been missed, and no other thickness was tried.", "The values leave out spin–orbit coupling.", "The remaining notes are on the crystal's structure and ground state.", "r²SCAN puts Eu's filled 4f levels too high, which narrows the gap of a compound of divalent Eu or closes it, and its volume can be 5% too small.", "r²SCAN can choose the wrong magnetic order in a metal."], "caution": "The crystal's structure or ground state is in some doubt; see the notes after the results.", "structure": {"cell": {"a": 3.859}, "sites": [["Eu", "1a", 0, 0, 0], ["Hg", "1b", 0.5, 0.5, 0.5]], "relaxed_in": "r²SCAN", "starting_structure": "a measured one from the Crystallography Open Database", "slab": {"atoms": 20, "thickness_A": 11.1, "surface_cell": {"a": 5.49, "b": 9.4, "gamma": 90.0}}}, "values": {"surface_energy_J_per_m2": 0.75, "work_function_eV": 2.76, "tensile_surface_stress_averaged_over_directions_N_per_m": 0.6, "outer_atoms_move_out_from_slab_middle_A": {"Hg": -0.31}, "moment_within_spheres_of_topmost_atoms_μB": {"Eu": 6.99}, "their_moment_within_spheres_in_the_crystal_μB": {"Eu": 6.94}}, "ground_state": {"method": "r²SCAN", "program": "dft", "energy_above_hull_meV_per_atom": 0, "magnetic_order": "antiferromagnetic"}, "notes_on_the_results": {"notes": ["The cut breaks 23.3 Eu–Hg (3.34 Å) and 11.6 Eu–Eu (3.81 to 3.88 Å) bonds per nm², for the two new faces together.", "Another cut of this face gives 0.76 J/m², as the mean of its two sides.", "The remaining notes are on the crystal's structure and ground state.", "In its magnetic order, a distortion strains the crystal by up to 1.2%, which is averaged out in the structure that is given.", "Spin–orbit coupling takes the ground state's density of states at the Fermi level from 0.69 to 0.82 per eV per atom."]}, "run_times": {"this_property": ["The learned potential PET-OMat, first guess at the structure, which DFT may not use (4 atoms): 7 s on 4 vCPUs (AMD EPYC).", "The learned potential PET-OMat, screening and relaxations of candidate slabs, 3 runs (at most 96 atoms): from 29 s (1 face) to 61 s (8 faces) on 16 vCPUs (AMD EPYC), summing to 2.0 min.", "r²SCAN relaxation in a fixed cell, 5 runs (spin-polarised, cell with vacuum): from 23 s (12 atoms, 49 k-points, 3 steps) to 4.7 min (24 atoms, 28 k-points, 4 steps) on 16 vCPUs (Intel Xeon), summing to 11 min.", "r²SCAN single point, 6 runs (spin-polarised): from 23 s (8 atoms, 850 k-points) to 5.0 min (24 atoms, 50 k-points, cell with vacuum) on 16 vCPUs (Intel Xeon), summing to 13 min.", "r²SCAN single point, 3 runs (4 atoms, spin-polarised): from 37 s (1,700 k-points) to 2.5 min (1,800 k-points) on 4 vCPUs (Intel Xeon), summing to 4.8 min.", "Together these used 7.1 vCPU-hours.", "These runs were for 5 cuts of its faces together."]}}